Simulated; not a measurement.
{"formula": "Al2O3", "space_group": "C2/m", "property": "Seebeck coefficient against doping and temperature", "of": {"carriers": "holes"}, "method": {"name": "Boltzmann equation at a constant relaxation time, on HSE06's bands with spin–orbit coupling, as our own script fitted them to its levels and r²SCAN's", "program": "The DFT code and BoltzTraP2 26.3.1", "known_error": "In our only tests with gaps over 1 eV in r²SCAN, on three oxides and TiCoSb, whose gaps reach 2.2 eV, it fell short of all 14 measured coefficients, typically by a third. Our checks add no k-points between the lines that a note describes, so a value can occasionally be off by several times what they show, above all where many bands cross near an edge, as in a supercell."}, "notes": ["Each mass is that of one parabolic band with as many holes and the same conductivity or Seebeck coefficient.", "While one sign of carrier conducts, the coefficient depends on how the relaxation time changes with energy, and not on its length. The second set of values has scattering in proportion to the density of states, which in doped crystals missed measurements by more, nearly always falling short, and sometimes had the wrong sign.", "The highest power factor is sought among the dopings of 10¹⁷ to 10²¹ per cm³ that give the coefficient the carriers' own sign, and leave the Fermi level within 0.5 eV of the gap.", "Doping only moves the Fermi level in the static crystal's bands, which is crude at 10²¹ per cm³. Phonon drag and polarons are left out, and whether the crystal can be so doped or so heated isn't calculated.", "The remaining notes are on the crystal's structure and ground state.", "A crystal with this formula and space group has been made, but this one began from another, predicted structure, and needn't have the same arrangement of atoms.", "The gap in r²SCAN is typically 20 to 30% too narrow, by our tests."], "caution": "Some of these results are doubtful; see the notes after them.", "structure": {"cell": {"a": 9.663, "b": 5.623, "c": 13.546, "beta": 90.57}, "sites": [["Al", "4e", 0.25, 0.25, 0], ["Al", "4i", 0.0027, 0, 0.1224], ["Al", "4i", 0.1664, 0, 0.6609], ["Al", "4i", 0.3246, 0, 0.2072], ["Al", "4i", 0.3329, 0, 0.4528], ["Al", "4i", 0.348, 0, 0.8396], ["Al", "8j", 0.0791, 0.2445, 0.34], ["O", "4i", 0.0037, 0, 0.7418], ["O", "4i", 0.1638, 0, 0.4063], ["O", "4i", 0.177, 0, 0.9165], ["O", "4i", 0.3211, 0, 0.0791], ["O", "4i", 0.3361, 0, 0.5874], ["O", "4i", 0.4945, 0, 0.7475], ["O", "8j", 0.0846, 0.2477, 0.5938], ["O", "8j", 0.0953, 0.2509, 0.0862], ["O", "8j", 0.2394, 0.2711, 0.2544]], "relaxed_in": "r²SCAN", "starting_structure": "a calculated one from the Alexandria database"}, "values": {"net_doping_per_cm3": [1e+18, 1e+19, 1e+20, 1e+21], "seebeck_coefficient_microvolt_per_K": {"300 K": [743, 544, 346, 144], "600 K": [776, 578, 379, 173], "900 K": [790, 592, 392, 187]}, "seebeck_coefficient_with_scattering_by_density_of_states_microvolt_per_K": {"300 K": [749, 551, 354, 163], "600 K": [792, 594, 394, 189], "900 K": [802, 604, 404, 198]}, "seebeck_coefficient_by_axis_microvolt_per_K": {"best conducting": {"300 K": [739, 540, 342, 143], "600 K": [775, 576, 377, 172], "900 K": [787, 588, 389, 184]}, "second": {"300 K": [756, 557, 358, 147], "600 K": [782, 584, 384, 178], "900 K": [799, 601, 402, 198]}, "third": {"300 K": [null, null, null, null], "600 K": [null, null, null, null], "900 K": [null, null, null, null]}}, "conductivity_over_relaxation_time_1e18_per_ohm_m_s": {"300 K": [0.0074, 0.074, 0.75, 7.7], "600 K": [0.0074, 0.074, 0.74, 7.3], "900 K": [0.0068, 0.068, 0.68, 6.6]}, "conductivity_over_relaxation_time_by_axis_1e18_per_ohm_m_s": {"best conducting": {"300 K": [0.017, 0.17, 1.7, 17], "600 K": [0.017, 0.17, 1.7, 16], "900 K": [0.015, 0.15, 1.5, 15]}, "second": {"300 K": [0.0052, 0.052, 0.53, 5.8], "600 K": [0.0055, 0.055, 0.55, 5.5], "900 K": [0.0053, 0.053, 0.53, 5.2]}, "third": {"300 K": [null, null, null, null], "600 K": [null, null, null, null], "900 K": [null, null, null, null]}}, "fermi_level_below_the_valence_band_top_eV": {"300 K": [-0.16, -0.1, -0.04, 0.04], "600 K": [-0.37, -0.25, -0.13, 0.01], "900 K": [-0.58, -0.4, -0.22, -0.02]}, "conductivity_mass_in_electron_masses": {"300 K": [3.8, 3.8, 3.8, 3.6], "600 K": [3.8, 3.8, 3.8, 3.8], "900 K": [4.1, 4.1, 4.1, 4.3]}, "seebeck_mass_in_electron_masses": {"300 K": [6.9, 6.9, 6.8, 5.7], "600 K": [4.5, 4.5, 4.4, 3.8], "900 K": [3.3, 3.3, 3.3, 2.9]}, "highest_power_factor_over_relaxation_time_1e10_W_per_m_K2_s": {"300 K": 17, "600 K": 22, "900 K": 23}, "doping_at_that_power_factor_per_cm3": {"300 K": 7e+20, "600 K": 9e+20, "900 K": 9e+20}, "seebeck_coefficient_at_that_power_factor_microvolt_per_K": {"300 K": 175, "600 K": 188, "900 K": 195}, "gap_of_these_bands_eV": 5.93}, "ground_state": {"method": "r²SCAN", "program": "dft", "energy_above_hull_meV_per_atom": 53, "magnetic_order": "none"}, "notes_on_the_results": {"notes": ["The bands are r²SCAN's, corrected by a fit to HSE06's own levels at 34 k-points. Near the edges the fit misses a point that is left out of it by about 2 meV, on average.", "The bands have a gap of 5.93 eV, against a gap of 4.89 eV in r²SCAN with spin–orbit coupling.", "The sums count the calculated bands' states within 1.2 eV of the band edges, with BoltzTraP2's limit on the Fermi function's argument (fd._FD_XMAX) set to 60. For the second set, our script finds the mean squared velocity at each energy in bins of 0.005 meV, on up to eight randomly shifted k-meshes.", "BoltzTraP2 interpolated the bands from 990 k-points that symmetry leaves distinct, and misses further points near the edges by about 1 meV. The crystal's lattice planes lie up to 13.5 Å apart, so each k-point near a band edge was put on a line of 16 across the zone, at right angles to those planes. As a check, the sums were repeated with lines of half as many, and with a Fourier series that is smoother from one line to the next, each time with other random shifts. That changes the given tables of Seebeck coefficients and conductivities by 5% or less, with a coefficient's size taken as at least 86 μV/K and at most 500. Any that it changes by over 5%, or doesn't give, is null, as is an axis's coefficient wherever its conductivity is. So is any mass or power factor that rests on one, or itself changes by over 10%, or whose best doping isn't settled. The values along an axis are null wherever it conducts under 2% as well as the best, since the fit's errors of a few meV can exceed the bands' own dispersion along it.", "The values without an axis are for grains of all orientations side by side. In so low a symmetry the axes are the conductivity's principal ones, which are found anew at each doping and temperature. It can conduct under 5% as well along the third as it does at best, so the coefficient there is of little use.", "The remaining notes are on the crystal's structure and ground state.", "The crystal lies 53 meV per atom above another structure of this formula, a measured one (COD 2300448) in space group R-3c."]}, "run_times": {"this_property": ["r²SCAN+SOC single point with band energies, 7 runs (40 atoms, 32 k-points): from 10 s (bands at 4 k-points) to 1.7 min (bands at 73 k-points) on 16 vCPUs, summing to 5.9 min.", "Gaussian-process model of a hybrid's correction to the bands, 3 runs: 1 to 2 s each on 4 vCPUs (AMD EPYC), summing to 4 s.", "HSE06+SOC single point with band energies, 3 runs (40 atoms, 9 k-points, light settings): from 58 s to 3.2 min (both of those: bands at 9 k-points) on 32 vCPUs, summing to 6.7 min.", "r²SCAN+SOC single point with band energies, 10 runs (40 atoms, 32 k-points): from 65 s to 3.6 min (both of those: bands at 76 k-points) on 16 vCPUs (Intel Xeon), summing to 26 min.", "BoltzTraP2, band interpolation and Boltzmann transport, 3 runs (40 atoms, 9 bands): from 10 s (502 irreducible k-points) to 30 s (990 irreducible k-points) on 4 vCPUs (AMD EPYC), summing to 67 s.", "Together these used 12 vCPU-hours."]}}